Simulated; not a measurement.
{"formula": "SrMg2Zn9", "space_group": "R-3m", "property": "orbital make-up of the electronic states", "method": {"name": "r²SCAN, with Löwdin's projections of the states", "program": "our DFT code", "known_error": "In our tests on 61 crystals, our DFT code and VASP agreed within 0.05 eV on a centre and 1 point on a share nine times in ten, but another choice of orbitals often changes a share by 10 to 60% of itself, and typically moves a centre by 0.1 eV, or by 0.3 for an early metal's d and 0.7 for a metal's p."}, "notes": ["Our DFT code projects the states on free atoms' orbitals, made orthogonal by Löwdin's method, and our own script averages over energy, so counts and shares are approximate.", "A shell's centre is the mean energy of the middle 80% of its filled states, over all its element's atoms, and its marks are the means around their 10% and 90% points. Its count includes its share of the bonds, so a formally empty shell has one too.", "In our tests against measurement (in arXiv:1505.05245 and arXiv:2007.11150), r²SCAN put the d states of Zn and Cd 1.6 to 3.2 eV too high.", "Energies are from the Fermi level, and states are counted down to −17 eV. A shell may have gaps between its marks, so its centre is a mean and needn't be a level. Weight in a distant band can pull a mark far out, and the centre too.", "Densities of states are of both spins, and are converged to about 5%, except beside narrow peaks and in dips. Those at the Fermi level are averaged over about 0.1 eV, so beside a steep edge they take in its tail.", "The empty d shell of Sr is projected on for the shares, and not for the counts.", "The d shell of Sr is wide enough to take in part of the neighbours' states, so its weight at the Fermi level can be too high."], "caution": "Some of these results are doubtful; see the notes after them.", "structure": {"cell": {"a": 5.303, "c": 25.165}, "sites": [["Sr", "3a", 0, 0, 0], ["Mg", "6c", 0, 0, 0.143], ["Zn", "3b", 0, 0, 0.5], ["Zn", "6c", 0, 0, 0.3337], ["Zn", "18h", 0.1641, 0.8359, 0.2476]], "relaxed_in": "r²SCAN", "starting_structure": "a calculated one from the Alexandria database"}, "values": {"filled_shells": {"Zn 3d": {"electrons_per_atom": 10.0, "centre_eV": -7.85, "lower_mark_eV": -8.4, "upper_mark_eV": -7.4}}, "states_at_the_fermi_level_per_eV_per_atom": 0.29, "mean_states_per_eV_per_atom_in_ranges_from_the_fermi_level": {"−1.5 to 0 eV": 0.29, "−0.3 to 0 eV": 0.26, "0 to 0.3 eV": 0.31, "0 to 1.5 eV": 0.28}, "shares_at_the_fermi_level_percent": {"Sr 4d": 16, "Zn 3d": 2, "the rest": 82}, "states_at_the_fermi_level_per_eV_per_atom_of_its_element": {"Sr 4d": 0.57, "Zn 3d": 0.007}}, "ground_state": {"method": "r²SCAN", "program": "our DFT code", "energy_above_hull_meV_per_atom": 15, "magnetic_order": "none"}, "notes_on_the_results": {"notes": ["Within 1.5 eV of the Fermi level the density of states, per eV and atom and averaged over about 0.1 eV, is highest (0.40) at −1.05 eV. Within 1.5 eV of the Fermi level it is lowest (0.20) at −0.50 eV.", "The rest of the states lies in shells that aren't named, such as most elements' outer s, or in no orbital, as between the atoms. At the Fermi level it is so large that the named shells are a poor description. Most metals' empty p shells aren't projected on, so their neighbours' counts and shares take in part of that weight."]}, "run_times": {"this_property": ["Our DFT code, r²SCAN single point with density of states, 2 runs (12 atoms, 8×8×8 k-mesh, 15×15×15 k-mesh for the density of states): 34 to 37 s each on 16 vCPUs (AMD EPYC).", "Of these, the runs added for the analysis of the shells (methods run: r²SCAN) used 9.1 vCPU-minutes.", "Of these, the runs added for the analysis of the Fermi level (methods run: r²SCAN) used 9.9 vCPU-minutes.", "A calculation may also rest on runs that weren't added for it."]}}